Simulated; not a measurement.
{"material": "amorphous SiO₂/largely crystalline HfO₂ with an oxide layer of 75% In and 25% Ho", "family": "dipole layers between amorphous silica and largely crystalline hafnia", "design": {"dopant": "Ho", "codopant": "In", "share": 75}, "added_cations_1e14_per_cm2": {"Ho": 1.81, "In": 5.44}, "method": "Learned potentials made this structure. NEP89 quenched the two films, and PET-MAD relaxed them, and then, with every mass set to 25 u, melted the middle of the stack at 5000 K, held it at 3200 K for 4.5 ps, cooled it to 1400 K in 9 ps and then to 100 K, and relaxed it. r²SCAN in our DFT code at 500 eV (PAW, Γ point, dipole correction) then relaxed it for up to 12 steps, towards 0.12 eV/Å. Atoms tagged 0 stayed where the potentials put them, and those tagged 2 moved as one body. The undoped stacks' and crystalline oxides' values were calculated beforehand in our DFT code, with the same PAW files. A threshold shift is the vacuum step of a blank, which is the same stack with a layer of HfO₂, less this stack's. The learned potential is poor for open 4f shells, so it melted Y in place of Ho, and only the DFT relaxation tells the two apart. There Ho is trivalent, with its 4f electrons held in the core, so their levels are left out of the gap.", "check_against_measurements": "This method missed its check: for six elements, differences between mean shifts were 0.32 V off, where 0.25 was allowed and predicting no change gives 0.44. That supports a large change's direction, and not its size. The other quantities are unchecked. No measured shift was compared for Ho. No measured shift was compared for In.", "limits": "There is no silicon channel, gate metal or fixed charge, and the layer was put at the interface by hand. The potentials have no explicit long-range electrostatics. PET-MAD's energies favour large dipoles more than r²SCAN's do, so it probably exaggerates differences between layers. The slab's free faces can set its gap. The melt's height is fixed by an assumed volume for each oxide, which the added thickness mostly repeats.", "note": "This is one small glass. Its step scatters from glass to glass by 0.6 to 1.2 V, depending on the layer, so only the mean of many is a prediction. A state's shares are as our DFT code divides it among the atoms, and another division would give other shares.", "caution": "Some of these results are doubtful; see the notes after them.", "zero_of_the_shifts": "The blank only adds HfO₂ to HfO₂, which should shift nothing, yet its vacuum step lies 0.26 ± 0.05 V from that of the stack with no layer, for an unknown cause. So the zero of these shifts is unsure by about that much, and those from the blank were mostly more negative than the measured ones. This layer's mean shift is negative from the blank and positive from the stack with no layer, so the calculation doesn't show which way it moves a threshold.", "threshold_shift_of_all_cells_V": {"mean": -0.193, "standard_error": 0.067, "cells": 126, "mean_from_the_stack_with_no_layer": 0.059}, "r2SCAN": {"vacuum_step_hafnia_less_silica_eV": -0.545, "slab_gap_eV": 2.73, "highest_filled_state_shares": {"O": 0.93, "Si": 0.0, "Hf": 0.05, "In": 0.0, "Ho": 0.02}, "lowest_empty_state_shares": {"O": 0.57, "Si": 0.04, "Hf": 0.02, "In": 0.36, "Ho": 0.01}, "threshold_shift_V": -1.458, "largest_force_left_eV_per_angstrom": 0.111, "dopants": {"Ho": {"effective_coordination_number": 5.72, "oxygen_bond_angstrom": 2.264, "share_of_its_oxygens_on_Si": 0.33, "share_of_its_oxygens_on_Hf": 0.67}, "In": {"effective_coordination_number": 4.5, "oxygen_bond_angstrom": 2.116, "share_of_its_oxygens_on_Si": 0.3, "share_of_its_oxygens_on_Hf": 0.6}}, "Si_O_Si_bridges": 44, "oxygens_on_one_Si": 8, "O_O_bonds": 0}, "structure_from_the_learned_potentials": {"cell_angstrom": [10.5, 10.5, 30.0], "elements": "O O Si O Si Si Si O O O O Si O O O O O O O Si O Si O Si O Si Si O O Si O Si O O O O O Si O O Si O Si Si O O Si O O O O Si Si O O O Si O Si O O O O O O O O Si O Si Si O Hf O O Hf O Hf O O Hf O Hf O O O O O Hf Hf O O Hf O O O O Hf O O Hf O O O O O O O Hf Hf O O O O Hf O Hf O Hf Hf O O Hf Hf Hf O O Hf O O Hf O Hf O O O O Hf O Hf O O O O O O O In Ho O O In In O O Ho In O In In O O O O", "tags": "01110001101101101001010101101101101111000100010111111011000110001001110122111111122221211221121121211211112212212122222112221121222221112211212111111111111111111111", "positions_angstrom": [[1.367, 3.552, 9.409], [0.68, 5.173, 11.413], [6.82, 4.975, 9.93], [3.882, 3.956, 13.98], [2.68, 0.043, 7.614], [1.785, 3.06, 7.912], [7.221, 2.867, 6.297], [4.931, 8.652, 13.521], [9.068, 10.157, 11.217], [1.906, 1.447, 7.845], [6.712, 9.567, 11.995], [3.868, 7.83, 12.624], [5.672, 4.278, 9.0], [4.989, 7.257, 17.522], [4.176, 6.238, 12.612], [3.459, 10.0, 8.96], [3.04, 1.417, 13.663], [0.466, 3.497, 6.987], [2.461, 7.602, 8.939], [9.647, 2.583, 13.27], [6.526, 1.433, 5.896], [4.005, 6.352, 16.58], [8.234, 2.994, 7.65], [7.51, 10.333, 10.838], [9.153, 5.465, 6.92], [4.75, 5.306, 13.814], [6.806, 2.539, 11.868], [6.089, 9.77, 7.13], [7.0, 1.33, 10.83], [6.523, 8.839, 13.408], [8.081, 5.749, 9.238], [10.206, 9.045, 11.052], [0.049, 2.69, 11.862], [5.876, 3.805, 6.51], [2.542, 8.006, 13.5], [9.744, 7.477, 11.106], [6.412, 6.144, 11.026], [1.193, 3.623, 11.082], [10.291, 7.312, 8.233], [7.688, 7.738, 7.708], [4.943, 3.433, 7.821], [10.082, 1.244, 14.194], [8.811, 6.591, 8.04], [9.366, 3.856, 6.767], [3.839, 0.305, 6.466], [3.771, 8.374, 11.107], [5.399, 0.698, 6.862], [2.656, 3.248, 11.729], [8.693, 5.501, 12.411], [6.306, 4.948, 13.414], [2.516, 6.838, 16.383], [10.108, 6.201, 12.062], [7.142, 5.989, 12.473], [5.242, 8.067, 8.92], [7.237, 3.801, 10.956], [9.985, 3.899, 14.146], [3.756, 8.474, 9.491], [8.5, 3.417, 5.378], [6.584, 8.789, 8.297], [5.236, 2.484, 12.359], [0.148, 6.925, 13.461], [1.533, 9.385, 7.317], [3.312, 3.668, 7.61], [7.314, 9.8, 9.346], [7.118, 9.502, 14.752], [0.505, 9.265, 9.71], [5.182, 1.82, 8.053], [0.997, 8.343, 13.527], [10.092, 4.126, 19.116], [3.673, 2.691, 12.926], [1.046, 8.33, 8.496], [0.708, 9.296, 12.272], [8.456, 9.739, 23.088], [4.958, 0.675, 24.615], [7.777, 6.072, 16.626], [1.57, 0.138, 19.056], [1.486, 9.486, 20.925], [5.192, 5.683, 19.173], [8.476, 9.248, 20.854], [5.226, 9.703, 20.941], [10.149, 2.748, 20.572], [10.204, 5.607, 22.806], [1.452, 4.488, 23.092], [3.206, 0.351, 22.803], [3.204, 5.599, 22.797], [9.105, 8.515, 16.486], [10.206, 0.356, 22.795], [7.065, 6.756, 19.137], [1.188, 5.599, 19.409], [6.706, 7.075, 24.188], [1.454, 0.673, 24.616], [3.192, 6.037, 19.444], [4.934, 0.365, 19.306], [1.451, 3.115, 24.566], [1.472, 1.625, 20.638], [8.725, 3.607, 16.876], [4.951, 3.117, 24.57], [8.503, 5.348, 18.465], [3.204, 3.073, 22.61], [1.415, 4.2, 20.995], [6.713, 2.938, 20.502], [8.453, 5.927, 24.622], [1.37, 6.818, 21.132], [10.436, 5.695, 17.174], [9.648, 6.549, 19.644], [1.497, 10.365, 17.004], [10.204, 8.33, 22.609], [6.705, 8.328, 22.605], [6.651, 8.304, 20.47], [10.206, 7.077, 24.194], [4.955, 5.926, 24.611], [4.993, 7.154, 20.616], [10.206, 3.08, 22.608], [8.376, 4.125, 20.981], [3.206, 7.072, 24.185], [3.205, 8.324, 22.601], [10.207, 1.823, 24.19], [6.707, 0.356, 22.798], [6.706, 1.821, 24.193], [3.006, 2.881, 20.407], [4.837, 1.816, 20.686], [8.456, 0.674, 24.616], [1.455, 9.738, 23.087], [3.206, 1.822, 24.194], [10.386, 8.192, 20.498], [5.016, 4.313, 20.764], [8.455, 8.369, 24.562], [3.018, 7.88, 20.436], [4.954, 8.367, 24.559], [8.457, 3.115, 24.564], [4.955, 4.484, 23.091], [6.706, 5.603, 22.8], [8.456, 4.49, 23.094], [3.248, 1.51, 18.747], [1.394, 7.715, 18.932], [3.361, 9.507, 19.139], [1.457, 8.367, 24.56], [4.956, 9.738, 23.087], [2.146, 3.786, 18.622], [8.545, 0.279, 19.022], [1.457, 5.926, 24.617], [6.753, 4.156, 18.761], [6.7, 3.077, 22.613], [10.185, 9.56, 18.945], [0.646, 9.241, 14.816], [8.505, 1.558, 20.631], [4.786, 6.198, 15.142], [6.994, 2.474, 17.065], [0.772, 8.085, 16.912], [10.306, 1.547, 18.744], [1.711, 2.666, 16.029], [1.649, 0.8, 15.076], [9.251, 5.202, 15.479], [4.349, 4.893, 17.32], [7.224, 7.377, 13.293], [6.989, 8.088, 16.863], [0.266, 3.131, 17.38], [8.015, 2.399, 12.993], [9.049, 10.236, 15.34], [3.48, 3.003, 17.062], [6.696, 1.505, 18.98], [8.272, 0.736, 16.996], [5.131, 1.896, 16.652], [6.727, 9.465, 18.74]]}, "structure_after_r2SCAN": {"cell_angstrom": [10.5, 10.5, 30.0], "elements": "O O Si O Si Si Si O O O O Si O O O O O O O Si O Si O Si O Si Si O O Si O Si O O O O O Si O O Si O Si Si O O Si O O O O Si Si O O O Si O Si O O O O O O O O Si O Si Si O Hf O O Hf O Hf O O Hf O Hf O O O O O Hf Hf O O Hf O O O O Hf O O Hf O O O O O O O Hf Hf O O O O Hf O Hf O Hf Hf O O Hf Hf Hf O O Hf O O Hf O Hf O O O O Hf O Hf O O O O O O O In Ho O O In In O O Ho In O In In O O O O", "tags": "01110001101101101001010101101101101111000100010111111011000110001001110122111111122221211221121121211211112212212122222112221121222221112211212111111111111111111111", "positions_angstrom": [[1.367, 3.552, 9.409], [0.744, 5.218, 11.418], [6.818, 4.991, 9.921], [3.968, 3.969, 13.933], [2.68, 0.043, 7.614], [1.785, 3.06, 7.912], [7.221, 2.867, 6.297], [4.929, 8.642, 13.488], [9.052, 10.095, 11.258], [1.906, 1.447, 7.845], [6.619, 9.702, 11.968], [3.885, 7.802, 12.588], [5.672, 4.278, 9.0], [5.082, 7.497, 17.331], [4.224, 6.22, 12.496], [3.459, 10.0, 8.96], [3.145, 1.428, 13.558], [0.466, 3.497, 6.987], [2.461, 7.602, 8.939], [9.714, 2.683, 13.226], [6.526, 1.433, 5.896], [4.069, 6.555, 16.467], [8.234, 2.994, 7.65], [7.522, 10.363, 10.826], [9.153, 5.465, 6.92], [4.792, 5.343, 13.743], [6.89, 2.576, 11.831], [6.089, 9.77, 7.13], [7.135, 1.396, 10.765], [6.51, 8.91, 13.358], [8.081, 5.749, 9.238], [10.225, 9.031, 11.058], [0.095, 2.74, 11.809], [5.876, 3.805, 6.51], [2.54, 7.886, 13.436], [9.784, 7.464, 11.082], [6.415, 6.175, 10.987], [1.249, 3.665, 11.073], [10.291, 7.312, 8.233], [7.688, 7.738, 7.708], [4.943, 3.433, 7.821], [10.18, 1.348, 14.117], [8.811, 6.591, 8.04], [9.366, 3.856, 6.767], [3.839, 0.305, 6.466], [3.766, 8.406, 11.095], [5.399, 0.698, 6.862], [2.723, 3.309, 11.689], [8.711, 5.537, 12.375], [6.364, 5.022, 13.388], [2.575, 7.036, 16.309], [10.141, 6.211, 12.06], [7.172, 6.055, 12.425], [5.242, 8.067, 8.92], [7.296, 3.846, 10.931], [10.058, 4.014, 14.063], [3.756, 8.474, 9.491], [8.5, 3.417, 5.378], [6.584, 8.789, 8.297], [5.313, 2.523, 12.276], [0.11, 6.962, 13.484], [1.533, 9.385, 7.317], [3.312, 3.668, 7.61], [7.314, 9.8, 9.346], [7.136, 9.583, 14.679], [0.505, 9.265, 9.71], [5.182, 1.82, 8.053], [1.036, 8.359, 13.52], [10.255, 4.414, 18.932], [3.758, 2.725, 12.857], [1.046, 8.33, 8.496], [0.763, 9.276, 12.238], [8.619, 10.065, 22.904], [5.121, 1.001, 24.431], [7.887, 6.317, 16.447], [1.739, 0.398, 18.909], [1.635, 9.788, 20.75], [5.347, 5.963, 19.02], [8.629, 9.563, 20.657], [5.413, 10.033, 20.767], [10.322, 3.048, 20.401], [10.366, 5.933, 22.622], [1.614, 4.814, 22.908], [3.369, 0.677, 22.619], [3.367, 5.924, 22.613], [9.181, 8.766, 16.423], [10.369, 0.682, 22.611], [7.216, 7.069, 18.932], [1.359, 5.89, 19.243], [6.869, 7.4, 24.004], [1.617, 0.999, 24.432], [3.347, 6.319, 19.293], [5.1, 0.661, 19.12], [1.614, 3.441, 24.382], [1.638, 1.922, 20.473], [8.882, 3.899, 16.742], [5.114, 3.443, 24.386], [8.662, 5.638, 18.298], [3.366, 3.399, 22.426], [1.575, 4.5, 20.814], [6.882, 3.235, 20.331], [8.616, 6.253, 24.438], [1.518, 7.112, 20.975], [10.546, 6.017, 16.996], [9.818, 6.858, 19.442], [1.661, 10.537, 16.872], [10.367, 8.656, 22.425], [6.868, 8.654, 22.421], [6.798, 8.619, 20.294], [10.368, 7.403, 24.01], [5.118, 6.251, 24.427], [5.157, 7.464, 20.431], [10.369, 3.406, 22.424], [8.535, 4.453, 20.778], [3.369, 7.398, 24.0], [3.368, 8.65, 22.417], [10.369, 2.149, 24.006], [6.87, 0.682, 22.614], [6.869, 2.147, 24.009], [3.162, 3.176, 20.229], [4.991, 2.133, 20.483], [8.619, 1.0, 24.432], [1.618, 10.064, 22.903], [3.368, 2.148, 24.01], [10.536, 8.478, 20.334], [5.181, 4.625, 20.606], [8.617, 8.695, 24.377], [3.176, 8.165, 20.284], [5.117, 8.692, 24.375], [8.62, 3.441, 24.379], [5.117, 4.81, 22.907], [6.869, 5.929, 22.616], [8.618, 4.816, 22.909], [3.397, 1.781, 18.561], [1.577, 8.028, 18.805], [3.542, 9.79, 19.0], [1.62, 8.693, 24.376], [5.119, 10.064, 22.903], [2.278, 4.046, 18.437], [8.716, 0.564, 18.856], [1.62, 6.252, 24.433], [6.903, 4.446, 18.593], [6.863, 3.402, 22.428], [10.346, 9.83, 18.765], [0.741, 9.328, 14.753], [8.674, 1.867, 20.454], [4.777, 6.298, 15.011], [7.144, 2.775, 16.905], [0.829, 8.302, 16.844], [10.477, 1.816, 18.581], [1.845, 2.844, 15.859], [1.746, 0.932, 14.991], [9.394, 5.472, 15.31], [4.465, 5.118, 17.224], [7.275, 7.485, 13.163], [7.084, 8.301, 16.788], [0.417, 3.38, 17.207], [8.081, 2.461, 12.97], [9.08, 10.415, 15.236], [3.616, 3.23, 16.884], [6.868, 1.802, 18.815], [8.42, 1.038, 16.839], [5.296, 2.155, 16.488], [6.848, 9.758, 18.552]]}, "notes_on_the_results": {"known_limit": "Where our DFT code holds a lanthanide's 4f shell in the core, it uses pslibrary's PAW files with an added f projector. That projector was set by agreement with VASP, so a repeat in VASP isn't wholly independent. "}, "run_times": ["melt and quench of 2 cells with the learned potential PET-MAD, 64 runs (164 atoms): 1,989 to 6,169 s each on 4 vCPUs (AMD EPYC, Intel Xeon).", "r²SCAN relaxation in our DFT code, 128 runs (164 atoms): 141 to 1,187 s each on 16 vCPUs (AMD EPYC, Intel Xeon).", "HSE06 single point in our DFT code, 4 runs (164 atoms): 423 to 1,317 s each on 16 vCPUs (AMD EPYC, Intel Xeon)."]}